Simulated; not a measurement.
{"formula": "Ni2AsSe3", "space_group": "P-3m1", "property": "relaxed structure and formation energy", "method": {"name": "r²SCAN+rVV10", "program": "dft", "known_error": "On layered crystals in our tests, it missed measured formation enthalpies by 0.08 eV per atom and volumes by 1.9% on average. Its competing phases and elements may have used any of our builds. Put on one zero, their energies agreed within 0.13 meV per atom in nine of ten, but about one magnetic run in fifty ended in another state."}, "notes": ["A learned potential took the relaxation's first steps, and DFT finished it. No distortion of lower symmetry was looked for, except any that an order of spins or orbitals brings, so the crystal may be unstable against one.", "The hull is built from a list of measured and predicted phases of these elements, in the same method. Most of those were relaxed by a learned potential and then loosely by DFT, which in a few left the potential's cell as it was.", "In our tests the cohesive energies of 22 transition metals missed by 0.4 eV per atom on average, and a compound carries its elements' errors in proportion.", "The states at the Fermi level are averaged over about 0.1 eV.", "A label such as Ni1 counts that element's sites, in the structure's order.", "The formation energy is relative to ferromagnetic fcc Ni, grey As and trigonal Se.", "Our list of phases has no other structure of this formula, so none was compared."], "values": {"formation_energy_eV_per_atom": -0.267, "energy_above_hull_meV_per_atom": 76, "cohesive_energy_eV_per_atom": 3.76, "band_gap_eV": 0.0, "states_at_fermi_level_per_eV_per_atom": 0.49, "unenhanced_sommerfeld_coefficient_mJ_per_K2_per_mol_of_atoms": 1.17, "density_g_per_cm3": 6.82, "volume_Å3_per_atom": 17.42, "magnetic_order": "none", "dimensions_of_bonding": 2, "is_polar": false, "nearest_neighbours_Å": {"Ni–Se": 2.34, "Ni–As": 2.42}, "neighbours": {"Ni1": "6 Se at 2.43 Å [NiSe₆ octahedron, angles 82 to 98°]", "Ni2": "4 Se at 2.34 Å and 2 As at 2.42 Å [NiSe₄As₂ octahedron, angles 83 to 97°]", "As": "3 Ni at 2.42 Å", "Se": "3 Ni (2 at 2.34 and 1 at 2.43 Å)"}, "shortest_distances_of_other_pairs_Å": {"Ni–Ni": 3.56}, "lowest_mixture_of_other_formulas": [{"formula": "NiSe2", "space_group": "Pa-3", "share_of_atoms": 0.5, "formation_energy_eV_per_atom": -0.346, "structure_is_from": "the Materials Project"}, {"formula": "NiAsSe", "space_group": "P2_13", "share_of_atoms": 0.5, "formation_energy_eV_per_atom": -0.341, "structure_is_from": "the Materials Project"}], "energy_above_that_mixture_meV_per_atom": 76}, "structure": {"cell": {"a": 7.128, "c": 4.752}, "sites": [["Ni", "1a", 0, 0, 0], ["Ni", "3e", 0.5, 0, 0], ["As", "2d", "1/3", "2/3", 0.2661], ["Se", "6i", 0.1718, 0.8282, 0.7521]], "relaxed_in": "r²SCAN+rVV10", "before_relaxation": {"source": "a calculated one from the Alexandria database", "space_group": "P-3m1", "cell": {"a": 7.222, "c": 4.764}, "sites": [["Ni", "1a", 0, 0, 0], ["Ni", "3e", 0.5, 0, 0], ["As", "2d", "1/3", "2/3", 0.2703], ["Se", "6i", 0.1723, 0.8277, 0.7518]]}}, "notes_on_the_results": {"notes": ["Through its 6 Se, Ni1 shares edges with 6 Ni. Through its 2 As and 4 Se, Ni2 shares edges with 6 Ni.", "The strongest bonds, judged by their lengths, form layers, and the shortest contact between those is As–Se at 3.05 Å.", "Weak moments appear on a coarse mesh of k-points, but not on the finest."]}, "run_times": {"relaxation_and_ground_state": ["The learned potential PET-OMat, first guess at the structure, which DFT may not use (12 atoms): 9 s on 4 vCPUs (AMD EPYC).", "r²SCAN+rVV10 single point, 4 runs (12 atoms): from 10 s (243 k-points, light settings) to 23 s (96 k-points, spin-polarised, light settings) on 4 vCPUs, summing to 60 s.", "r²SCAN+rVV10 single point, 20 runs (spin-polarised, light settings): from 7 s (12 atoms, 243 k-points) to 69 s (24 atoms, 126 k-points) on 16 vCPUs, summing to 6.2 min.", "r²SCAN+rVV10 relaxation, 4 runs (12 atoms): from 11 s (528 k-points, 4 steps) to 30 s (528 k-points, spin-polarised, 4 steps) on 16 vCPUs (AMD EPYC), summing to 89 s.", "r²SCAN+rVV10 single point with band energies (12 atoms, 243 k-points, bands at 142 k-points): 9 s on 16 vCPUs (AMD EPYC).", "Together these used 2.2 vCPU-hours."]}}